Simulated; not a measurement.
{"formula": "Cs3Rb4KCl8", "space_group": "R-3m", "property": "electric field gradients and quadrupole couplings", "method": {"name": "r²SCAN+rVV10", "program": "dft", "known_error": "In our tests on 74 crystals, 83 quadrupole couplings of various elements lay typically 10% from the measured ones, and within 25% four times in five, though small ones can be far off."}, "notes": ["The gradients are for atoms at rest. Vzz is the tensor's principal value of largest size. A coupling is the size of eQVzz/h, for the isotope's tabulated quadrupole moment Q (Stone, IAEA, INDC(NDS)-0833, 2021). A site's number counts its element's sites in the structure's order.", "The remaining notes are on the crystal's structure and ground state.", "The gap of a halide in r²SCAN+rVV10 is typically 25 to 35% too narrow, by our tests."], "values": {"sites": {"Cs": {"Vzz_1e21_V_per_m2": 2.61, "asymmetry": 0.14, "isotope": "133Cs", "quadrupole_coupling_size_MHz": 0.216, "highest_NQR_line_MHz": 0.046}, "Rb1": {"Vzz_1e21_V_per_m2": 1.15, "asymmetry": 0.0, "isotope": "87Rb", "quadrupole_coupling_size_MHz": 3.7, "highest_NQR_line_MHz": 1.85}, "Rb2": {"Vzz_1e21_V_per_m2": -1.29, "asymmetry": 0.08, "isotope": "87Rb", "quadrupole_coupling_size_MHz": 4.16, "highest_NQR_line_MHz": 2.08}, "K": {"Vzz_1e21_V_per_m2": -0.48, "asymmetry": 0.0, "isotope": "39K", "quadrupole_coupling_size_MHz": 0.696, "highest_NQR_line_MHz": 0.348}, "Cl1": {"Vzz_1e21_V_per_m2": -0.11, "asymmetry": 0.0, "Vzz_axis": "along c", "isotope": "35Cl", "quadrupole_coupling_size_MHz": 0.217, "highest_NQR_line_MHz": 0.108}, "Cl2": {"Vzz_1e21_V_per_m2": 1.41, "asymmetry": 0.08, "Vzz_axis": "along its bonds to K and Rb", "isotope": "35Cl", "quadrupole_coupling_size_MHz": 2.79, "highest_NQR_line_MHz": 1.4}}}, "structure": {"cell": {"a": 9.415, "c": 23.108}, "sites": [["Cs", "9d", 0.5, 0, 0.5], ["Rb", "3a", 0, 0, 0], ["Rb", "9e", 0.5, 0, 0], ["K", "3b", 0, 0, 0.5], ["Cl", "6c", 0, 0, 0.2558], ["Cl", "18h", 0.1601, 0.8399, 0.5855]], "relaxed_in": "r²SCAN+rVV10", "starting_structure": "a calculated one from the Alexandria database"}, "ground_state": {"method": "r²SCAN+rVV10", "program": "dft", "energy_above_hull_meV_per_atom": 29, "magnetic_order": "none"}, "notes_on_the_results": {"notes": ["By Löwdin's projections, Cl1's p orbital along the axis of Vzz holds 1.88 electrons, and the two across it 1.88 each on average; Cl2's p orbital along the axis of Vzz holds 1.91 electrons, and the two across it 1.89 each on average. These counts move charge from anions to cations, so they compare only between sites with like neighbours, and to about 0.03 electron. In our tests an imbalance of under 0.2 electron followed the gradient poorly."]}, "run_times": {"this_property": ["r²SCAN+rVV10 single point with electric field gradients (16 atoms, 4×4×4 k-mesh): 25 s on 4 vCPUs (Intel Xeon).", "r²SCAN+rVV10 single point (16 atoms, 4×4×4 k-mesh): 32 s on 4 vCPUs (Intel Xeon).", "Together these used 3.8 vCPU-minutes."]}}